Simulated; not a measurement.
{"formula": "MgGa2S4", "space_group": "P-42m", "property": "relaxed structure and formation energy", "method": {"name": "r²SCAN", "program": "dft", "known_error": "On compounds other than oxides and halides in our tests, it missed measured formation enthalpies by 0.06 eV per atom and volumes by 1.6% on average. Its competing phases and elements may have used any of our builds. Put on one zero, their energies agreed within 0.13 meV per atom in nine of ten, but about one magnetic run in fifty ended in another state."}, "notes": ["A learned potential took the relaxation's first steps, and DFT finished it. No distortion of lower symmetry was looked for, except any that an order of spins or orbitals brings, so the crystal may be unstable against one.", "The hull is built from a list of measured and predicted phases of these elements, in the same method. Most of those were relaxed by a learned potential and then loosely by DFT, which in a few left the potential's cell as it was.", "The formation energy is relative to hcp Mg, α-Ga and orthorhombic S₈.", "The gap in r²SCAN is typically 20 to 30% too narrow, by our tests."], "caution": "Some of these results are doubtful; see the notes after them.", "structure": {"cell": {"a": 5.199, "c": 5.698}, "sites": [["Mg", "1a", 0, 0, 0], ["Ga", "2f", 0.5, 0, 0.5], ["S", "4n", 0.264, 0.264, 0.2596]], "relaxed_in": "r²SCAN", "before_relaxation": {"source": "a calculated one from the Alexandria database", "space_group": "P-42m", "cell": {"a": 5.241, "c": 5.736}, "sites": [["Mg", "1a", 0, 0, 0], ["Ga", "2f", 0.5, 0, 0.5], ["S", "4n", 0.2648, 0.2648, 0.2584]]}}, "values": {"formation_energy_eV_per_atom": -1.06, "energy_above_hull_meV_per_atom": 23, "cohesive_energy_eV_per_atom": 3.8, "band_gap_eV": 2.6, "gap_is_direct": false, "least_direct_gap_eV": 2.65, "density_g_per_cm3": 3.15, "volume_Å3_per_atom": 22.0, "magnetic_order": "none", "dimensions_of_bonding": 3, "is_polar": false, "nearest_neighbours_Å": {"Ga–S": 2.29, "Mg–S": 2.44}, "neighbours": {"Mg": "4 S at 2.44 Å [MgS₄ tetrahedron, angles 105 to 112°]", "Ga": "4 S at 2.29 Å [GaS₄ tetrahedron, angles 107 to 115°]", "S": "2 Ga at 2.29 Å and 1 Mg at 2.44 Å"}, "shortest_distances_of_other_pairs_Å": {"Ga–Ga": 3.68, "Mg–Ga": 3.86}, "lowest_mixture_of_other_formulas": [{"formula": "Mg2Ga2S5", "space_group": "P-3m1", "share_of_atoms": 0.643, "formation_energy_eV_per_atom": -1.207, "structure_is_from": "the Materials Project"}, {"formula": "Ga2S3", "space_group": "Cc", "share_of_atoms": 0.357, "formation_energy_eV_per_atom": -0.813, "structure_is_from": "the Materials Project"}], "energy_above_that_mixture_meV_per_atom": 6}, "measured": ["Measured on MgGa2S4 (C2/c): volume 20.81 Å³/atom (diffraction)."], "notes_on_the_results": {"notes": ["Through its 4 S, Mg shares corners with 8 Ga. Through its 4 S, Ga shares corners with 4 Mg and 4 Ga (Ga–S–Ga 106°).", "The crystal lies 23 meV per atom above another structure of this formula, one from the Materials Project in space group C2/c. That structure has a formation energy of −1.083 eV per atom and 21.1 Å³ per atom, and is listed with 42 atoms in its primitive cell. On its own mesh of k-points, that structure's gap is 2.6 eV in r²SCAN. The Materials Project or the COD lists a sample in that space group.", "The relaxed crystal is itself among the listed phases, one built by analogy with a form of ZnGa₂S₄.", "No moments survive from a start with parallel spins.", "The band gap is indirect, from A to Γ. The least direct gap lies at Γ."]}, "run_times": {"relaxation_and_ground_state": ["The learned potential PET-MAD, first guess at the structure, which DFT may not use (7 atoms): 11 s on 4 vCPUs (Intel Xeon).", "r²SCAN single point, 2 runs (7 atoms): 9 s (54 k-points, spin-polarised) and 9 s (250 k-points) on 4 vCPUs (AMD EPYC).", "r²SCAN relaxation (7 atoms, 54 k-points, 4 steps): 8 s on 4 vCPUs (AMD EPYC).", "r²SCAN single point with band energies, 2 runs (7 atoms, 54 k-points): 7 s (bands at 19 k-points) and 11 s (bands at 58 k-points) on 4 vCPUs (AMD EPYC).", "Together these used 3.7 vCPU-minutes."]}}